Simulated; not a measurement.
{"material": "P6/mmm NbB₂(0001) on P6₃/mcm Hf₅Ge₃(0001)", "family": "joints between two conductors", "design": {"substrate": "Hf5Ge3", "film": "NbB2", "fit": 1}, "method": "One abrupt interface between two stoichiometric slabs in vacuum, at 0 K, with the film strained to the substrate. Indices are on the axes of each space group's standard setting. Each crystal was relaxed beforehand in r²SCAN+rVV10 in VASP. The learned potential PET-MAD ranked its faces and endings, and with D3 chose the arrangement, and but for magnetic metals and some other magnets set the film's thinning and inner displacements and each slab's far face, which DFT holds as they are. r²SCAN+rVV10 in our DFT code (PAW, 480 eV, dipole correction) relaxed up to 6 Å on each side of the interface, and the same atoms of each slab alone, for up to three pairs of endings. The values are those of the pair with the highest work of separation less the cost of its two cuts, which is the potential's less what the bare slabs gain in DFT.", "check_against_measurements": {"summary": "The works were compared with published values for 30 pairs. The 6 pairs of solid elements, whose values rest on estimated surface energies, were 0.27 J/m² off (root mean square), but the 24 of a metal on a carbide, nitride or boride, mostly measured as liquid drops and then raised by 28% (the median by which the solid metals' calculated surface energies exceed their liquids' measured surface tensions), were 1.3 J/m² too high on average, and their differences hardly beat predicting none (1.15 against 1.26 J/m²). The work functions of 41 faces, nearly all of elements, were 0.31 eV off, and 0.11 eV too low on average. Works between other compounds, and the distance, are unchecked. About a fifth of the library was added after this comparison: most of its magnets, ordered alloys and semimetals, every crystal of over 24 atoms, and those with Pr, Nd or a noble gas.", "properties": {"work of separation": {"bar": "missed, with an error in a change of 1.18 J/m², against a bar of 0.45 and 1.44 for predicting no change", "least_change_taken_as_resolved": "1.45 J/m²"}, "contact potential": {"bar": "missed, with an error in a change of 0.41 eV, against a bar of 0.30 and 0.82 for predicting no change", "least_change_taken_as_resolved": "0.45 eV"}}}, "warnings": ["Nothing tests how far the two crystals would react in time, or whether this interface could be grown. Other faces, endings or oxygen contents can give very different values."], "caution": "Some of these results are doubtful; see the notes after them.", "substrate": {"formula": "Hf5Ge3", "space_group": "P6_3/mcm", "lattice_lengths_A": [7.929, 7.929, 5.502], "face": "(0001)", "cells_in_the_ending": 1, "outer_planes_before_relaxing": "Hf₂, Hf₃Ge₃ at 1.4 Å, Hf₂ at 2.8 Å", "on_the_relaxed_bare_face": "each element's outermost atom lies at a depth of 0.0 Å for Hf and 1.2 Å for Ge", "bare_work_function_eV": 3.24}, "film": {"formula": "NbB2", "space_group": "P6/mmm", "lattice_lengths_A": [3.098, 3.098, 3.32], "face": "(0001)", "cells_in_the_ending": 1, "outer_planes_before_relaxing": "B₂, Nb at 1.7 Å", "on_the_relaxed_bare_face": "each element's outermost atom lies at a depth of 0.0 Å for B and 1.7 Å for Nb", "note": "The lattice lengths are the unstrained crystal's, and the bare levels the strained film's.", "bare_work_function_eV": 6.59}, "fit": "7 cells of NbB₂(0001) on 1 of Hf₅Ge₃(0001), with [1-540] along [11-20], in 54.4 Å² and 124 atoms; the film is strained by −3.3% and −3.3% in the plane and +3.9% along its normal", "values": {"work_of_separation_J_per_m2": 4.8, "shortest_distance_across_A": 2.3, "contact_potential_eV": 3.36}, "standard_errors": {"work_of_separation_J_per_m2": 0.2, "contact_potential_eV": 1.43, "shortest_distance_across_A": 0.2}, "definitions": {"work_of_separation_J_per_m2": "The energy to part the interface into two relaxed slabs, with the film still strained.", "shortest_distance_across_A": "The shortest distance between an atom of the substrate and one of the film.", "contact_potential_eV": "The film's work function less the substrate's, on the bare faces that join.", "standard_errors": "Rough allowances for tied endings, a field in a slab, charge in r²SCAN's bands or a semimetal's gap on the k-mesh. They aren't statistical, and leave out the method's own error."}, "search": ["the learned potential PET-MAD, with D3's dispersion, relaxed 64 placings of 6 pairs of endings, and has a work of separation of 4.66 J/m² for this one", "Hf₅Ge₃ ends, before relaxing and in one cell of its face, in Hf₂, Hf₃Ge₃ at 1.4 Å, Hf₂ at 2.8 Å", "NbB₂ ends, before relaxing and in one cell of its face, in B₂, Nb at 1.7 Å"], "other_endings": ["in the same DFT with Hf₅Ge₃ ending in Hf₃Ge₃, Hf₂ at 1.4 Å, Hf₃Ge₃ at 2.8 Å and NbB₂ ending in Nb, B₂ at 1.7 Å, which ranks 0.34 J/m² behind: contact potential +0.49 eV and work of separation 4.40 J/m², with a bare work function of 4.21 eV for Hf₅Ge₃, a bare work function of 4.70 eV for NbB₂ and Nb–Ge nearest across (its joined cell's furthest atom, of Nb, moved 0.34 Å)", "in the same DFT with Hf₅Ge₃ ending in Hf, Hf₃Ge₃ at 1.4 Å, Hf₂ at 2.8 Å (the cut goes through a plane of Hf₂, and leaves it partly filled, with Hf), which ranks 0.77 J/m² behind: contact potential +3.32 eV and work of separation 4.06 J/m², with a bare work function of 3.27 eV for Hf₅Ge₃ and B–Hf nearest across (its joined cell's furthest atom, of Hf, moved 0.90 Å)", "another pair of endings ties with the first, in this ranking or in the potential's alone, so its values could have come first"], "bonding": "shortest distance across 2.30 Å (B–Hf, the film's atom first); contacts within 1.17 times their covalent radii and 0.7 Å of both atoms' shortest: B–Hf 51.4 per nm² at 2.30–2.79 Å", "structure": {"cell_A": [[7.929, 0.0, 0.0], [-3.964, 6.867, 0.0], [0.0, 0.0, 40.32]], "symbols": "Hf Hf Hf Ge Ge Ge Hf Hf Hf Hf Hf Ge Ge Ge Hf Hf Hf Hf Hf Ge Ge Ge Hf Hf Hf Hf Hf Ge Ge Ge Hf Hf Hf Hf Hf Ge Ge Ge Hf Hf Nb B B Nb B B Nb B B Nb B B Nb B B Nb B B Nb B B Nb B B Nb B B Nb B B Nb B B Nb B B Nb B B Nb B B Nb B B Nb B B Nb B B Nb B B Nb B B Nb B B Nb B B Nb B B Nb B B Nb B B Nb B B Nb B B Nb B B Nb B B", "substrate_atoms": 40, "positions_from_the_learned_potential_A": [[-3.01, 5.22, 7.24], [2.07, 6.86, 7.25], [0.96, 1.65, 7.24], [-1.54, 2.68, 7.13], [-0.86, 6.87, 7.13], [2.42, 4.19, 7.13], [-0.0, 4.58, 8.3], [3.97, 2.29, 8.3], [6.94, 1.72, 9.89], [-1.98, 6.87, 9.88], [2.97, 5.14, 9.88], [-2.41, 4.17, 9.83], [0.85, 6.86, 9.83], [1.56, 2.69, 9.83], [3.97, 2.29, 11.21], [0.0, 4.58, 11.21], [-2.96, 5.13, 12.62], [5.93, -0.0, 12.62], [1.0, 1.73, 12.62], [-1.54, 2.67, 12.62], [-0.88, 6.87, 12.62], [2.42, 4.19, 12.62], [-0.0, 4.58, 13.99], [3.96, 2.29, 13.99], [6.95, 1.66, 15.28], [1.93, 0.0, 15.34], [2.99, 5.21, 15.3], [-2.4, 4.16, 15.32], [4.79, 0.0, 15.35], [1.55, 2.69, 15.32], [3.96, 2.35, 16.87], [0.01, 4.53, 16.86], [-3.36, 6.17, 19.47], [5.4, 0.03, 19.11], [1.36, 2.28, 19.47], [-1.31, 2.29, 18.0], [2.82, 0.03, 18.02], [2.59, 4.57, 18.02], [-0.86, 4.41, 19.65], [4.28, 3.16, 19.66], [1.92, 5.23, 33.19], [0.79, 3.92, 31.66], [0.22, 5.56, 31.66], [1.92, 5.23, 29.9], [0.79, 3.93, 28.18], [0.22, 5.56, 28.18], [1.92, 5.23, 26.46], [0.79, 3.92, 24.74], [0.22, 5.56, 24.74], [1.93, 5.23, 23.04], [0.82, 3.95, 21.27], [0.25, 5.62, 21.27], [3.62, 0.33, 33.19], [-1.48, 5.89, 31.66], [1.92, 0.66, 31.66], [3.62, 0.33, 29.9], [-1.48, 5.89, 28.18], [1.92, 0.66, 28.18], [3.62, 0.33, 26.46], [-1.48, 5.89, 24.73], [1.92, 0.65, 24.74], [3.61, 0.33, 23.04], [-1.49, 5.94, 21.31], [1.88, 0.66, 21.27], [-0.91, 4.25, 33.19], [5.89, 2.94, 31.66], [-2.61, 4.58, 31.66], [-0.91, 4.25, 29.9], [5.89, 2.94, 28.18], [-2.61, 4.58, 28.18], [-0.91, 4.25, 26.46], [5.89, 2.95, 24.73], [-2.61, 4.58, 24.72], [-0.9, 4.27, 23.0], [5.93, 2.93, 21.32], [-2.61, 4.59, 21.28], [1.36, 2.29, 33.19], [0.22, 0.98, 31.66], [-0.34, 2.62, 31.66], [1.36, 2.29, 29.9], [0.22, 0.98, 28.18], [-0.34, 2.62, 28.18], [1.36, 2.29, 26.46], [0.22, 0.98, 24.74], [-0.34, 2.62, 24.74], [1.35, 2.28, 23.02], [0.18, 0.99, 21.23], [-0.32, 2.63, 21.29], [-3.17, 6.21, 33.19], [3.62, 4.91, 31.66], [3.05, 6.54, 31.66], [-3.18, 6.21, 29.9], [3.62, 4.91, 28.18], [3.05, 6.54, 28.18], [-3.18, 6.21, 26.46], [3.63, 4.9, 24.73], [3.06, 6.54, 24.74], [-3.2, 6.22, 23.0], [3.59, 4.89, 21.29], [3.0, 6.53, 21.23], [4.19, 3.27, 33.19], [3.06, 1.96, 31.66], [2.49, 3.6, 31.66], [4.19, 3.27, 29.9], [3.05, 1.96, 28.18], [2.49, 3.6, 28.18], [4.19, 3.27, 26.46], [3.06, 1.96, 24.74], [2.49, 3.59, 24.74], [4.19, 3.26, 22.99], [3.05, 1.91, 21.27], [2.49, 3.57, 21.29], [6.46, 1.31, 33.19], [5.32, 0.0, 31.66], [4.75, 1.64, 31.66], [6.45, 1.31, 29.9], [5.32, 0.0, 28.18], [4.75, 1.64, 28.18], [6.45, 1.31, 26.46], [5.32, 0.0, 24.74], [4.76, 1.64, 24.74], [6.47, 1.31, 23.04], [1.36, 6.87, 21.44], [4.79, 1.58, 21.27]], "relaxed_positions_A": [[-3.01, 5.22, 7.24], [2.07, 6.86, 7.25], [0.96, 1.65, 7.24], [-1.54, 2.68, 7.13], [-0.86, 6.87, 7.13], [2.42, 4.19, 7.13], [-0.0, 4.58, 8.3], [3.97, 2.29, 8.3], [6.94, 1.72, 9.89], [-1.98, 6.87, 9.88], [2.97, 5.14, 9.88], [-2.41, 4.17, 9.83], [0.85, 6.86, 9.83], [1.56, 2.69, 9.83], [3.97, 2.29, 11.21], [0.0, 4.58, 11.21], [-2.96, 5.13, 12.62], [5.93, 0.0, 12.62], [1.0, 1.73, 12.62], [-1.54, 2.67, 12.62], [-0.88, 6.87, 12.62], [2.42, 4.19, 12.62], [0.0, 4.58, 13.99], [3.96, 2.29, 13.99], [6.94, 1.65, 15.29], [1.92, -0.01, 15.31], [2.99, 5.23, 15.3], [-2.42, 4.17, 15.33], [4.79, 0.01, 15.38], [1.54, 2.69, 15.34], [3.92, 2.36, 16.86], [-0.02, 4.5, 16.85], [-3.32, 6.24, 19.57], [5.39, 0.04, 19.08], [1.38, 2.33, 19.62], [-1.29, 2.26, 18.02], [2.83, 0.02, 17.98], [2.6, 4.61, 18.01], [-0.84, 4.41, 19.71], [4.28, 3.21, 19.72], [1.94, 5.27, 33.23], [0.81, 3.96, 31.69], [0.24, 5.6, 31.7], [1.94, 5.27, 29.94], [0.81, 3.97, 28.22], [0.24, 5.6, 28.22], [1.94, 5.27, 26.49], [0.81, 3.96, 24.76], [0.24, 5.6, 24.77], [1.95, 5.27, 23.08], [0.84, 3.99, 21.33], [0.27, 5.66, 21.29], [3.64, 0.37, 33.23], [-1.46, 5.93, 31.69], [1.94, 0.7, 31.7], [3.64, 0.37, 29.94], [-1.46, 5.93, 28.22], [1.94, 0.7, 28.22], [3.64, 0.37, 26.49], [-1.46, 5.92, 24.76], [1.94, 0.7, 24.77], [3.64, 0.37, 23.08], [-1.46, 5.97, 21.35], [1.92, 0.7, 21.32], [-0.89, 4.29, 33.23], [5.91, 2.98, 31.69], [-2.59, 4.62, 31.7], [-0.89, 4.29, 29.94], [5.91, 2.98, 28.22], [-2.59, 4.62, 28.22], [-0.89, 4.29, 26.49], [5.91, 2.99, 24.76], [-2.59, 4.62, 24.75], [-0.88, 4.3, 23.05], [5.94, 2.97, 21.36], [-2.59, 4.63, 21.33], [1.38, 2.33, 33.23], [0.24, 1.02, 31.69], [-0.32, 2.66, 31.7], [1.38, 2.33, 29.94], [0.24, 1.02, 28.22], [-0.32, 2.66, 28.22], [1.38, 2.33, 26.49], [0.24, 1.02, 24.76], [-0.32, 2.66, 24.76], [1.37, 2.33, 23.05], [0.2, 1.03, 21.3], [-0.31, 2.66, 21.33], [-3.15, 6.25, 33.23], [3.64, 4.95, 31.69], [3.08, 6.58, 31.7], [-3.15, 6.25, 29.94], [3.64, 4.95, 28.22], [3.07, 6.58, 28.22], [-3.16, 6.25, 26.49], [3.65, 4.94, 24.76], [3.08, 6.58, 24.77], [-3.16, 6.26, 23.05], [3.61, 4.94, 21.34], [3.02, 6.59, 21.26], [4.21, 3.31, 33.23], [3.08, 2.0, 31.69], [2.51, 3.64, 31.7], [4.21, 3.31, 29.94], [3.07, 2.0, 28.22], [2.51, 3.64, 28.22], [4.21, 3.31, 26.49], [3.08, 2.0, 24.76], [2.51, 3.63, 24.76], [4.21, 3.3, 23.05], [3.08, 1.95, 21.32], [2.51, 3.63, 21.33], [6.48, 1.35, 33.23], [5.34, 0.04, 31.69], [4.77, 1.68, 31.7], [6.47, 1.35, 29.94], [5.34, 0.04, 28.22], [4.77, 1.68, 28.22], [6.47, 1.35, 26.49], [5.34, 0.04, 24.77], [4.78, 1.68, 24.77], [6.48, 1.35, 23.08], [1.38, 6.91, 21.43], [4.8, 1.62, 21.29]], "largest_force_eV_per_A": 0.033}, "notes_on_the_results": {"warnings": ["The joined cell has rearranged, moving an atom of Hf in Hf₅Ge₃ by 1.9 Å, and another search could end elsewhere.", "The crystals have begun to react or mix, and the values include that. These atoms have lost at least half of their shortest bonds to their own crystal, and are bonded to the other: 1 Hf of Hf₅Ge₃ (from Ge to B)."]}, "run_times": ["structure search with the learned potential PET-MAD and D3 (124 atoms): 295 s on 16 vCPUs (AMD EPYC).", "r²SCAN+rVV10 relaxation of a slab in our DFT code, 8 runs (40 to 124 atoms): 41 to 304 s each on 16 vCPUs (AMD EPYC, Intel Xeon).", "r²SCAN+rVV10 single point of a slab in our DFT code, 8 runs (40 to 124 atoms): 73 to 511 s each on 16 vCPUs (AMD EPYC, Intel Xeon)."]}